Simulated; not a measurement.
{"formula": "Rb3NaTi2Cl9", "space_group": "Cm", "property": "refractive index and optical absorption", "method": {"name": "r²SCAN+U+rVV10 by independent particles, moved to HSE06's gap, without excitons, local fields, phonons or spin–orbit coupling", "program": "dft", "known_error": "We have no test on magnets, and in our tests on 54 other crystals with direct gaps over 1.2 eV, it missed the refractive index measured below the gap by 3% on average."}, "notes": ["HSE06 can hold up moments and open a false gap in a compound that is really a metal, as many with one d electron or a mixed valence are.", "The onsets share the error of HSE06's gap. In our tests on 44 magnetic insulators of 3d metals, HSE06 missed the measured gap, mostly an edge of absorption, by 0.7 eV on average, and was usually too wide.", "Coordinates of k are in the reciprocal axes of the conventional cell.", "The remaining notes are on the crystal's structure and ground state.", "In our tests on five chlorides and bromides, the gap in r²SCAN with a U was up to 1.5 eV too narrow.", "r²SCAN+U+rVV10 can choose the wrong magnetic order, or give one to a crystal that really has none.", "With a U, an order of the d orbitals can distort a crystal far more than it really does."], "caution": "Some of these results are doubtful; see the notes after them.", "structure": {"cell": {"a": 12.385, "b": 7.184, "c": 8.831, "beta": 90.21}, "sites": [["Rb", "2a", 0, 0, 0], ["Rb", "2a", 0.3278, 0, 0.6718], ["Rb", "2a", 0.66, 0, 0.3698], ["Na", "2a", 0.9979, 0, 0.513], ["Ti", "2a", 0.3311, 0, 0.1777], ["Ti", "2a", 0.665, 0, 0.8497], ["Cl", "2a", 0.1635, 0, 0.3189], ["Cl", "2a", 0.5059, 0, 0.0354], ["Cl", "2a", 0.8245, 0, 0.6857], ["Cl", "4b", 0.0787, 0.2569, 0.6934], ["Cl", "4b", 0.2581, 0.2412, 0.0075], ["Cl", "4b", 0.4024, 0.2406, 0.3368]], "relaxed_in": "r²SCAN+U+rVV10 (U = 1.4 eV on Ti)", "starting_structure": "a calculated one from the Alexandria database"}, "values": {"refractive_index_at_long_wavelengths": 2.04, "electronic_permittivity": 4.16, "refractive_index_at_589_nm": 1.68, "refractive_index_at_589_nm_by_polarisation": {"along b": 1.66, "at 11° from c": 1.68, "at 11° from a": 1.71}, "birefringence_at_long_wavelengths": 0.218, "birefringence_at_589_nm": 0.046, "abbe_number": null, "onset_of_direct_absorption_at_1_per_μm_eV": 0.91, "onset_above_band_gap_eV": 0.03, "onset_of_direct_absorption_at_10_per_μm_eV": 0.92, "direct_absorption_at_589_nm_per_μm": 0.092, "efficiency_of_an_ideal_solar_cell_0.5_μm_thick_by_direct_absorption_percent": 14.3}, "ground_state": {"method": "r²SCAN+U+rVV10", "program": "dft", "energy_above_hull_meV_per_atom": 10, "magnetic_order": "ferromagnetic", "kind_of_order_is_decided_in_this_method": false}, "notes_on_the_results": {"notes": ["Every transition is moved up by 0.55 eV, which makes the least direct gap 0.91 eV, as in HSE06. The band gap in HSE06 is 0.88 eV, and without phonons nothing is absorbed between the two.", "The transition across r²SCAN+U+rVV10's least direct gap, at the zone-boundary point k = (0.5, 0.5, 0), is weak: its Kane energy 2|p|²/m is 0.06 eV, as a mean over polarisations. No transition at that point up to 3.0 eV higher has a mean Kane energy of 1 eV. But absorption is strong just above that gap, so the transition across the least direct gap doesn't describe the edge.", "Up to 8 eV, the mean ε₂, smoothed by 0.1 eV, has peaks of 3.8 at 1.0 eV, 0.15 at 2.8 eV, 1.7 at 6.4 eV and 2.5 at 7.8 eV.", "Light of 589 nm lies above the direct gap, so the index there is the real part of a complex one, which we haven't tested and which can change fast with the wavelength. The mean index rises by 0.1133 from 656 to 486 nm, for an Abbe number of 6.1, which doesn't count, since the crystal absorbs at or near those wavelengths.", "Sunlight (AM1.5G) offers 52.1 mA/cm² above the band gap of 0.88 eV, of which a film 500 nm thick on a mirror, with no reflection at its front, absorbs 26.7. With only the radiative loss of a perfect absorber with that gap, a film's efficiency would be 14.3%. That is as uncertain as the absorption near the edge.", "The shift exceeds the gap that it corrects, so the strength of the absorption near the edge is uncertain. Where that absorption is strong, the index is uncertain too, even at long wavelengths. In a magnet one shift for all transitions is crude, and those within an ion's own shell, which colour many such crystals, are missing.", "The remaining notes are on the crystal's structure and ground state.", "The crystal's relaxation began in space group P-3m1 with 15 atoms in the primitive cell, and didn't keep that symmetry.", "The magnetic order is undecided, since the lowest states are too close to rank with confidence."]}, "run_times": {"this_property": ["HSE06 single point with band energies, 2 runs (15 atoms, 18 k-points, bands at 5 k-points, spin-polarised): 2.1 to 2.8 min each on 16 vCPUs (Intel Xeon).", "PBEsol+U single point, 2 runs (15 atoms, 9 k-points, spin-polarised): 11 to 31 s each on 4 vCPUs (Intel Xeon).", "PBEsol+U search for the lowest filling of the orbitals (15 atoms, 9 k-points, spin-polarised, light settings): 2.2 min on 4 vCPUs (Intel Xeon).", "r²SCAN+U+rVV10 single point with independent-particle optics (15 atoms, 108 k-points, 144 bands, k·p interpolation between the k-points, spin-polarised): 71 s on 16 vCPUs (Intel Xeon).", "r²SCAN+U+rVV10 single point with independent-particle optics (15 atoms, 108 k-points, 1 k-point for the optics, 30 empty bands, spin-polarised): 2.7 min on 16 vCPUs (Intel Xeon).", "Together these used 2.5 vCPU-hours."]}}